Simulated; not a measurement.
{"fragment": "MoO2F2", "formula": "MoO2F2", "covered_by": "NH*, 12 in the cell, or 10.7 a nm²", "face": "Mo(110)", "about": "Part of a network of reactions for the thermal atomic layer deposition of Mo on itself. The slab was cut from the crystal at rev-vdW-DF2's lattice (a = 3.149 Å), and is 6.7 Å thick, with its lowest 50% of atoms held. In rev-vdW-DF2's tests of this slab with Cl, CO and an adatom, a finer k-mesh than the energies' moved an energy of adsorption by up to 0.03 eV (1.5%), a wider cell (where the site was the same) by 0.02 eV (0.8%), and more held layers by 0.02 eV (0.9%), where the percentages are of those energies' mean size. ", "method": "Plane-wave PAW DFT in our DFT code. rev-vdW-DF2 made the structures and vibrations, from starts that learned potentials proposed, and r²SCAN+rVV10, optB88-vdW and RPBE are single points on those structures. optB88-vdW is close kin to rev-vdW-DF2, so their agreement shows little. RPBE has no dispersion, so it binds large fragments too weakly, to the slab and to each other. A star marks what is adsorbed. Energies are electronic, with no zero-point energy unless they say so. PET-MAD ran with D3 dispersion. The slab is Mo64, with its lowest 32 atoms held, in a cell of 1.12 nm² by 27.5 Å, with a dipole correction. Its k-mesh is 2×2 shifted for structures and 3×3 for energies, which are extrapolated from a Gaussian smearing of 0.2 eV. Each energy had a search for lower electronic states. rev-vdW-DF2's also tested for a magnet, and the other methods have spin only where it found one. In a bond or a structure the slab's atoms are marked (s) and the layer's (l), and z is from the slab's highest atom under the layer alone. Atoms count as bonded within 1.22 times the sum of their covalent radii plus 0.1 Å, and hollows of different stacking aren't told apart. Wavenumbers are with the slab held still, so by the reduced mass the stretch of a bond to one of its atoms is too low, by up to about half where that atom is much the lighter. The layer is held still too, so the stretch of a heavy atom's bond to one of its light atoms can be several times too low. The layer's copies are spectators, and whatever the equation names is added to them. Every structure has that same count, which stay whole on the slab but are arranged anew, and its energy is taken against the layer alone, as its own search arranged it, which needn't be the lowest way. What is added can squeeze the spectators into the rest of a small cell, which can cost more than on a wide face at this coverage. Only a metal atom that is added, bare or in a complex, may bond to spectators, and not if one of its ligands is their like. Any other bond to one counts as another species, and so as another step. Whether such a layer would form, or last at a process's temperature, isn't tested here.", "the_layer_alone_in_rev-vdW-DF2": {"copies_by_their_bonds": {"N to 3 Mo": 8, "N to 4 Mo": 4}}, "known_errors": ["Against 9 binding energies of H, O and small molecules on Ru, Rh and Ir, derived from measurements, the mean absolute error was 0.33 eV (29% of the mean size) in rev-vdW-DF2, 0.49 (43%) in r²SCAN+rVV10, 0.33 (29%) in optB88-vdW and 0.29 (25%) in RPBE. In rev-vdW-DF2, all of them were too strong. RPBE's error is mostly that of NH₃ and two alkanes, which it binds too weakly or not at all. In rev-vdW-DF2, 7 differences between them of over 0.2 eV (0.61 on average) were 25% off, and 100% had the right sign. So rev-vdW-DF2 missed our pass mark (0.2 eV and 25%, with differences under 50% off and 85% right in sign). Trends between faces are barely tested. No measured case had a halogen, a precursor or a large ligand, or was on Mo or a compound.", "In all 26 whole reactions that were checked against tabulated enthalpies (of metal halides, carbonyls and RuO₄), all four methods put the way from the gaseous precursor to the film too far uphill, by a mean 1.6 to 1.9 eV a molecule (47% to 57% of the mean size). Their spread doesn't show this error, and how it's shared among the steps is unknown.", "That check is of clean faces. Among spectators only two values were checked, water's binding among O on Ru and CO's barrier to burning among O on Rh (with 0.44 of a layer, against the measured 0.5), and the mean absolute error was 0.18 eV (20% of the mean size) in rev-vdW-DF2, 0.33 (37%) in r²SCAN+rVV10, 0.18 (21%) in optB88-vdW and 0.27 (30%) in RPBE. These are too few for a pass.", "A lower arrangement may exist. A fragment that is no step's reactant has seldom had such a start.", "Of 161 random states and tops on covered faces, a search twice as long from another seed found one lower by over 0.1 eV for 29 (18%), by 1.12 eV at most, and only a higher one for 25. It found one for 1 of the 2 that had none.", "In 14 random cases with no spin in the narrower cells, VASP's r²SCAN+rVV10 gave the saddles' heights over their two ends within 0.008 eV of this program's on average (1.0% of their mean size), and 0.04 eV at worst."], "search": "The learned potential PET-MAD relaxed 56 starts, and then 32 changes to the lowest. The starts brought the free molecule down onto the layer or into a hole in it, or took its poses from the clean face, so a lower form may lie behind a barrier. Some were set aside, as it broke up (2 starts). Another learned potential relaxed the lowest again. DFT relaxed 5 of the proposed structures.", "reaction": "MoO2F2(g) → MoO2F2*", "its_energy_eV": {"covered": {"rev-vdW-DF2": -2.74, "r²SCAN+rVV10": -3.17, "optB88-vdW": -2.74, "RPBE": -0.81, "range": "2.36 eV, 100% of their mean size (0.43 eV without RPBE)", "signs": "agree"}, "clean": {"rev-vdW-DF2": -4.05, "r²SCAN+rVV10": -4.54, "optB88-vdW": -4.08, "RPBE": -2.51}}, "rise_from_the_clean_face_eV": {"rev-vdW-DF2": 1.32, "r²SCAN+rVV10": 1.37, "optB88-vdW": 1.34, "RPBE": 1.69, "range": "0.37 eV, 26% of their mean size (0.05 eV without RPBE)", "signs": "agree"}, "entrance": "PET-MAD pressed the molecule through the layer onto the slab and lifted it off in several ways, and DFT relaxed only the highest point of the lowest one or two, with the height of its centre held and springs that keep its bonds from stretching far, which can raise it. A point whose layer then moved by over 0.8 Å is passed over, so the easiest way in may be lower. It lay 2.6 Å from the slab, and at -0.69 eV against the free molecule in rev-vdW-DF2. So no clear barrier over the gas was seen, but the potential may hide one further in. The layer moved by up to 0.4 Å in that relaxation, so a point further in may lie higher.", "in_rev-vdW-DF2": {"bonded": "Mo to 3 Mo; O to 2 Mo; O to 3 Mo", "bonded_on_the_clean_face": "Mo to 4 Mo; O to 3 Mo (×2)", "bonds_to_the_slab_Å": {"Mo1–Mo(s)": [2.62, 2.72, 2.85], "O4–Mo(s)": [2.18, 2.21], "O5–Mo(s)": [2.08, 2.11, 2.18]}, "own_bonds_Å": {"Mo1–F2": 1.93, "Mo1–F3": 1.95, "Mo1–O4": 1.89, "Mo1–O5": 2.08}, "bader_charge_e": -1.85, "bader_charges_e": {"Mo1": 1.63, "F2": -0.67, "F3": -0.68, "O4": -1.04, "O5": -1.09}, "work_function_eV": {"the_layer_alone": 2.9, "with_it": 4.04}, "wavenumbers_cm-1": "81 86 129 157 180 199 263 303 367 428 444 504 533 549 600", "to_the_nearest_spectators_Å": ["F2–H(l) 2.10", "O4–N(l) 2.57", "O5–N(l) 2.95"], "structure_Å": "Mo1 0.00 0.00 2.13; F2 1.42 -0.60 3.30; F3 0.05 1.62 3.20; O4 -1.84 0.23 1.74; O5 0.00 -1.92 1.33; Mo(s) -1.36 -1.05 0.01; Mo(s) 1.39 -1.16 -0.07; Mo(s) 0.36 1.43 -0.03; Mo(s) -2.49 1.41 0.03; Mo(s) -0.12 -3.66 0.02; H(l) 2.63 -1.95 2.25; N(l) -2.74 -2.10 1.16; N(l) 1.20 -4.61 1.25"}, "doubts": ["Some of these results are doubtful; see the notes after them."], "notes_on_the_results": {"doubts": ["On PET-MAD 37 of 112 starts of MoO2F2* on the clean face broke up, so it may split as it lands. Its state is only the lowest that stayed whole."]}, "run_times": ["a search for a fragment's layers with the learned potential PET-MAD (100 atoms): 1,037 s on 16 vCPUs (AMD EPYC).", "anneals by molecular dynamics, and relaxations with a learned potential, and not DFT (88 atoms): 86 s on one shared H100.", "relaxations with a learned potential, and not DFT, 2 runs (88 to 93 atoms): 1 s each on one shared H100.", "rev-vdW-DF2 relaxation of a slab in our DFT code, 10 runs (88 to 93 atoms): 40 to 803 s each on 16 vCPUs (AMD EPYC, Intel Xeon).", "rev-vdW-DF2 single point on a slab in our DFT code, with a search for lower electronic states, 7 runs (88 to 93 atoms): 22 to 739 s each on 16 vCPUs (AMD EPYC).", "a search for a fragment's poses with the learned potential PET-MAD (69 atoms): 888 s on 16 vCPUs (AMD EPYC).", "a search for a fragment's poses among spectators with the learned potential PET-MAD (93 atoms): 972 s on 16 vCPUs (Intel Xeon).", "r²SCAN+rVV10 single point on a slab in our DFT code, with a search for lower electronic states, 4 runs (88 to 93 atoms): 134 to 1,059 s each on 16 vCPUs (AMD EPYC, Intel Xeon).", "optB88-vdW single point on a slab in our DFT code, with a search for lower electronic states, 4 runs (88 to 93 atoms): 40 to 445 s each on 16 vCPUs (AMD EPYC, Intel Xeon).", "RPBE single point on a slab in our DFT code, with a search for lower electronic states, 4 runs (88 to 93 atoms): 44 to 689 s each on 16 vCPUs (AMD EPYC, Intel Xeon).", "rev-vdW-DF2 force constants of an adsorbate by finite differences in our DFT code (93 atoms): 568 s on 16 vCPUs (AMD EPYC).", "rev-vdW-DF2 relaxation with a molecule's height held in our DFT code, with the learned potential PET-MAD choosing the steps, 2 runs (93 atoms): 720 to 812 s each on 16 vCPUs (Intel Xeon)."]}